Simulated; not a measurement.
{"formula": "Pb7Bi4Se13", "space_group": "C2/m", "property": "the gap in a hybrid made for molecules, with unscreened exchange at long range", "method": {"name": "a long-range corrected hybrid, starting from the crystal as relaxed in r²SCAN+rVV10", "program": "dft", "settings": {"hybrid": "LC-wPBE"}, "run_in": "LC-ωPBE", "as_run": ["The DFT code calculated the crystal as relaxed in r²SCAN+rVV10, with no atom moved, in LC-ωPBE, which has no exact exchange at short range and 100% at long range, on PBE."], "in_general": "CAM-B3LYP (Yanai et al., 2004) and LC-ωPBE (Vydrov and Scuseria, 2006) lack a crystal's screening. Spin–orbit coupling and zero-point motion are left out. Allowing for those, in our tests CAM-B3LYP's gaps were 1 to 3 eV too wide in semiconductors and main-group oxides, and LC-ωPBE's 4 to 5, reaching 5 and 7 with partly filled d shells. CAM-B3LYP was within about 1 eV in alkali halides and alkaline-earth fluorides. The DFT code gives the levels and the moments. Our own scripts find the band edges, taking levels between the k-mesh's points from a like hybrid of shorter range.", "caveats": ["Spin–orbit coupling, which is left out, may narrow this gap. In our tests on 266 insulators with bismuth, pooled over methods from PBE and r²SCAN to hybrids and G₀W₀, it took 0.45 eV off the gap in the median, and up to 1.7.", "The real crystal has Pb and Bi partly mixed. This is an ordered model of it."]}, "notes": ["The DFT code calculated the crystal as relaxed in r²SCAN+rVV10, with no atom moved, in LC-ωPBE, which has no exact exchange at short range and 100% at long range, on PBE."], "values": {"band_gap_by_LC-ωPBE_in_eV": 4.67}, "structure": {"cell": {"a": 14.072, "b": 4.229, "c": 23.654, "beta": 96.79}, "sites": [["Pb", "2a", 0, 0, 0], ["Pb", "4i", 0.1472, 0, 0.5414], ["Pb", "4i", 0.2611, 0, 0.2844], ["Pb", "4i", 0.4799, 0, 0.163], ["Bi", "4i", 0.2571, 0, 0.9138], ["Bi", "4i", 0.4407, 0, 0.6234], ["Se", "2d", 0, 0.5, 0.5], ["Se", "4i", 0.0784, 0, 0.6518], ["Se", "4i", 0.1207, 0, 0.1178], ["Se", "4i", 0.1514, 0, 0.8071], ["Se", "4i", 0.2082, 0, 0.408], ["Se", "4i", 0.3672, 0, 0.0402], ["Se", "4i", 0.3834, 0, 0.7314]], "relaxed_in": "r²SCAN+rVV10", "starting_structure": "a calculated one from the Materials Project"}, "notes_on_the_results": {"notes": ["Band gap (LC-ωPBE): 4.67 eV, direct, at the zone-boundary point k = (1, 0, −0.5). Spin–orbit coupling, which is left out, may narrow this gap. In our tests on 266 insulators with bismuth, pooled over methods from PBE and r²SCAN to hybrids and G₀W₀, it took 0.45 eV off the gap in the median, and up to 1.7. r²SCAN+rVV10's own gap is 0.77 eV, and direct. Here k is in the reciprocal axes of the conventional cell."]}, "run_times": {"this_calculation": ["LC-ωPBE single point (24 atoms, 20 k-points): 7.1 min on 32 vCPUs (Intel Xeon).", "The DFT code, double-range-separated hybrid single point with band energies (24 atoms, 20 k-points, bands at 7 k-points): 7.4 min on 32 vCPUs (AMD EPYC).", "Together these used 7.7 vCPU-hours."]}}